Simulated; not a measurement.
{"formula": "Mg2Co2Ge", "space_group": "P4/mbm", "property": "Bader charges", "method": {"name": "r²SCAN, with Bader's analysis of the density", "program": "our DFT code", "known_error": "In our tests on over 100 crystals, our DFT code's and VASP's mean charges of an element differed by 0.01 e in the median, and by about 0.3 e at most, in perchlorates, where our DFT code's match a calculation with all the electrons."}, "notes": ["A Bader charge is not an oxidation state: in a salt it's usually smaller, and in an alloy it also counts how the atoms share the space.", "Our own script averages the atoms' charges, and gives any maximum of the density on a bond between two like atoms of a non-metal or metalloid to those atoms.", "Electrons between the atoms, as in an electride, count as an atom's unless the density has a maximum there.", "The remaining notes are on the crystal's structure and ground state.", "r²SCAN puts the magnetic metals Cr, Fe and Co too low in energy beside many of their compounds, so one that has been made can seem unstable, most of all where that element is among its competing phases.", "r²SCAN can give a metal moments that are too large, or that the real one lacks, and can choose the wrong order."], "values": {"mean_charges_e": {"Mg": 1.55, "Co": -1.15, "Ge": -0.81}, "mean_basin_volumes_Å3": {"Mg": 6.1, "Co": 20.4, "Ge": 22.3}}, "structure": {"cell": {"a": 5.952, "c": 4.255}, "sites": [["Mg", "4g", 0.1692, 0.6692, 0], ["Co", "4h", 0.3674, 0.8674, 0.5], ["Ge", "2b", 0, 0, 0.5]], "relaxed_in": "r²SCAN", "starting_structure": "a calculated one from the Alexandria database"}, "ground_state": {"method": "r²SCAN", "program": "our DFT code", "energy_above_hull_meV_per_atom": 168, "magnetic_order": "antiferromagnetic"}, "run_times": {"this_property": ["Our DFT code, r²SCAN single point with Bader charges (20 atoms, 294 k-points, spin-polarised): 47 s on 16 vCPUs (AMD EPYC)."]}}